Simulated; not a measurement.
{"material": "amorphous Hf₀.₈Si₀.₂O₂ on 4H-SiC", "family": "amorphous insulators on GaN and silicon carbide", "design": {"channel": "4H-SiC", "host": "Hf", "guest": "Si", "share": 0.2, "nitrogen": 0}, "what": "one periodic stack of amorphous Hf₀.₈Si₀.₂O₂ and 4H-SiC(0001), with two interfaces", "formula": "Hf24C120H24O72Si126", "method": "Quenched from the melt with the learned potential PET-MAD, and partly relaxed in r²SCAN with the channel's inner planes held. The barriers use this stack's line-up, HSE06 edges for the channel, and dielectric-dependent PBE0 edges for the vibrating glass. The channel is two mirrored halves, whose backs are capped with hydrogen and face each other across a gap.", "check_against_measurements": {"summary": "Barriers for holes were compared with 18 photoemission values from three groups, mostly of simple oxides on GaN. A change of insulator within one group's values was 0.63 eV off, against 1.03 eV for predicting no change, but among the metal oxides alone it was hardly better than predicting no change. Barriers for electrons failed the same check (1.6 eV off, no better than no change), and oxynitrides, the interface's own dipole and the other properties are unchecked.", "properties": {"barrier for holes": {"bar": "missed, with an error in a change of 0.63 eV, where 0.5 was allowed and predicting no change gives 1.03", "least_change_taken_as_resolved": "0.65 eV"}}, "failed": {"barrier for electrons": "an error in a change of 1.63 eV, against a bar of 0.50 and 1.60 for predicting no change"}}, "known_limit": "Against 12 measured cases on GaN and SiC, ten of this method's conduction edges were within about 0.8 eV, as often high as low. MgO's was about 3 eV too low, and that of an oxide of Al and Ti 1.5 eV too high. So a change in the barrier for electrons between insulators was no better than predicting none.", "caveats": ["By our own rule, a cell is partly crystallised if its cations' strongest Bragg peak is over half a perfect crystal's. Glassy ones have 0.15 to 0.4 of it, and some lie between.", "The hybrid's gaps of these glasses can miss those of real films by about 2 eV either way. Silica's is 9.9 eV against a measured 8.9 (Afanas'ev and Stesmans, 2000), and MgO's barriers on GaN are 2.3 eV for holes and 0.1 for electrons, against a measured 1.2 and 2.8 (Supardan and colleagues, 2019)."], "against_photoemission": "This very pair wasn't compared. In the check's HfO₂ on 4H-SiC, the insulator's conduction edge over the channel's valence edge is 0.23 eV above one group's measured value, and the barrier for holes is 0.57 eV above one group's measured value. This design may miss by another amount.", "quench_ps": 13.8, "partly_crystallised": false, "strongest_bragg_peak_of_the_cations": 0.267, "barriers_ev": {"electrons": 1.144, "holes": 2.318}, "r2scan_gap_at_one_k_point_ev": 2.299, "largest_force_left_ev_angstrom": 0.067, "structure_from_learned_potential": {"lattice_angstrom": [[9.228, 5.328, 0.0], [-9.228, 5.328, 0.0], [0.0, 0.0, 45.091]], "sites_fractional": [["Si", 0.0015, 0.5033, 0.6083], ["Si", 0.1701, 0.8387, 0.6073], ["Si", 0.0006, 0.0037, 0.6078], ["Si", 0.1695, 0.3377, 0.6077], ["Si", 0.3371, 0.6708, 0.6087], ["Si", 0.3367, 0.1681, 0.6076], ["Si", 0.501, 0.5034, 0.6077], ["Si", 0.6726, 0.8427, 0.6101], ["Si", 0.5033, 0.0039, 0.6081], ["Si", 0.6688, 0.3378, 0.6081], ["Si", 0.8351, 0.6683, 0.6078], ["Si", 0.8374, 0.1729, 0.6077], ["C", 0.1693, 0.6704, 0.5948], ["C", 0.3361, 0.0026, 0.5934], ["C", 0.1694, 0.1695, 0.5946], ["C", 0.3352, 0.5039, 0.5939], ["C", 0.5037, 0.8369, 0.5948], ["C", 0.5019, 0.336, 0.5938], ["C", 0.669, 0.6721, 0.5952], ["C", 0.8363, 0.0052, 0.5936], ["C", 0.6691, 0.1712, 0.5944], ["C", 0.8345, 0.5022, 0.5937], ["C", 0.0017, 0.8364, 0.594], ["C", 0.0036, 0.3383, 0.5938], ["Si", 0.1672, 0.6672, 0.5524], ["Si", 0.3338, 0.0003, 0.5518], ["Si", 0.167, 0.1671, 0.5522], ["Si", 0.3335, 0.5008, 0.5521], ["Si", 0.5008, 0.8338, 0.5526], ["Si", 0.5004, 0.3337, 0.552], ["Si", 0.6671, 0.668, 0.5526], ["Si", 0.8335, 0.0006, 0.5521], ["Si", 0.6669, 0.1674, 0.5522], ["Si", 0.8332, 0.5001, 0.552], ["Si", 0.0, 0.8338, 0.5521], ["Si", 0.0006, 0.3341, 0.5521], ["C", 0.1667, 0.5, 0.5381], ["C", 0.3333, 0.8333, 0.5381], ["C", 0.1667, 1.0, 0.5381], ["C", 0.3333, 0.3333, 0.5381], ["C", 0.5, 0.6667, 0.5381], ["C", 0.5, 0.1667, 0.5381], ["C", 0.6667, 0.5, 0.5381], ["C", 0.8333, 0.8333, 0.5381], ["C", 0.6667, 1.0, 0.5381], ["C", 0.8333, 0.3333, 0.5381], ["C", 0.0, 0.6667, 0.5381], ["C", 0.0, 0.1667, 0.5381], ["Si", 0.1667, 0.5, 0.4961], ["Si", 0.3333, 0.8333, 0.4961], ["Si", 0.1667, 1.0, 0.4961], ["Si", 0.3333, 0.3333, 0.4961], ["Si", 0.5, 0.6667, 0.4961], ["Si", 0.5, 0.1667, 0.4961], ["Si", 0.6667, 0.5, 0.4961], ["Si", 0.8333, 0.8333, 0.4961], ["Si", 0.6667, 1.0, 0.4961], ["Si", 0.8333, 0.3333, 0.4961], ["Si", 0.0, 0.6667, 0.4961], ["Si", 0.0, 0.1667, 0.4961], ["C", 0.1667, 0.6667, 0.4821], ["C", 0.3333, 0.0, 0.4821], ["C", 0.1667, 0.1667, 0.4821], ["C", 0.3333, 0.5, 0.4821], ["C", 0.5, 0.8333, 0.4821], ["C", 0.5, 0.3333, 0.4821], ["C", 0.6667, 0.6667, 0.4821], ["C", 0.8333, 0.0, 0.4821], ["C", 0.6667, 0.1667, 0.4821], ["C", 0.8333, 0.5, 0.4821], ["C", 0.0, 0.8333, 0.4821], ["C", 0.0, 0.3333, 0.4821], ["Si", 0.1667, 0.6667, 0.4402], ["Si", 0.3333, 0.0, 0.4402], ["Si", 0.1667, 0.1667, 0.4402], ["Si", 0.3333, 0.5, 0.4402], ["Si", 0.5, 0.8333, 0.4402], ["Si", 0.5, 0.3333, 0.4402], ["Si", 0.6667, 0.6667, 0.4402], ["Si", 0.8333, 0.0, 0.4402], ["Si", 0.6667, 0.1667, 0.4402], ["Si", 0.8333, 0.5, 0.4402], ["Si", 0.0, 0.8333, 0.4402], ["Si", 0.0, 0.3333, 0.4402], ["C", 1.0, 0.5, 0.4264], ["C", 0.1667, 0.8333, 0.4264], ["C", 0.0, 0.0, 0.4264], ["C", 0.1667, 0.3333, 0.4264], ["C", 0.3333, 0.6667, 0.4264], ["C", 0.3333, 0.1667, 0.4264], ["C", 0.5, 0.5, 0.4264], ["C", 0.6667, 0.8333, 0.4264], ["C", 0.5, 1.0, 0.4264], ["C", 0.6667, 0.3333, 0.4264], ["C", 0.8333, 0.6667, 0.4264], ["C", 0.8333, 0.1667, 0.4264], ["Si", 1.0, 0.5, 0.3844], ["Si", 0.1667, 0.8333, 0.3844], ["Si", 0.0, 0.0, 0.3844], ["Si", 0.1667, 0.3333, 0.3844], ["Si", 0.3333, 0.6667, 0.3844], ["Si", 0.3333, 0.1667, 0.3844], ["Si", 0.5, 0.5, 0.3844], ["Si", 0.6667, 0.8333, 0.3844], ["Si", 0.5, 1.0, 0.3844], ["Si", 0.6667, 0.3333, 0.3844], ["Si", 0.8333, 0.6667, 0.3844], ["Si", 0.8333, 0.1667, 0.3844], ["C", 0.1667, 0.6667, 0.3704], ["C", 0.3333, 0.0, 0.3704], ["C", 0.1667, 0.1667, 0.3704], ["C", 0.3333, 0.5, 0.3704], ["C", 0.5, 0.8333, 0.3704], ["C", 0.5, 0.3333, 0.3704], ["C", 0.6667, 0.6667, 0.3704], ["C", 0.8333, 0.0, 0.3704], ["C", 0.6667, 0.1667, 0.3704], ["C", 0.8333, 0.5, 0.3704], ["C", 0.0, 0.8333, 0.3704], ["C", 0.0, 0.3333, 0.3704], ["H", 0.1667, 0.6667, 0.3467], ["H", 0.3333, 0.0, 0.3467], ["H", 0.1667, 0.1667, 0.3467], ["H", 0.3333, 0.5, 0.3467], ["H", 0.5, 0.8333, 0.3467], ["H", 0.5, 0.3333, 0.3467], ["H", 0.6667, 0.6667, 0.3467], ["H", 0.8333, 0.0, 0.3467], ["H", 0.6667, 0.1667, 0.3467], ["H", 0.8333, 0.5, 0.3467], ["H", 0.0, 0.8333, 0.3467], ["H", 0.0, 0.3333, 0.3467], ["Si", 0.9979, 0.4968, 0.9999], ["Si", 0.1654, 0.835, 0.0001], ["Si", 0.0031, 0.0057, 0.9987], ["Si", 0.1643, 0.3337, 0.0038], ["Si", 0.3353, 0.669, 0.0005], ["Si", 0.3336, 0.1717, 0.0], ["Si", 0.4998, 0.5054, 0.0004], ["Si", 0.6685, 0.8393, 0.9996], ["Si", 0.4971, 0.9996, 0.9989], ["Si", 0.6654, 0.3378, 1.0], ["Si", 0.8352, 0.6695, 0.999], ["Si", 0.8302, 0.1658, 0.0028], ["C", 0.1653, 0.6657, 0.0132], ["C", 0.3335, 0.0032, 0.0132], ["C", 0.1672, 0.1684, 0.0149], ["C", 0.3328, 0.5018, 0.0143], ["C", 0.5002, 0.8361, 0.0141], ["C", 0.4995, 0.3376, 0.014], ["C", 0.668, 0.6707, 0.0134], ["C", 0.8356, 0.0022, 0.0142], ["C", 0.6631, 0.1675, 0.0132], ["C", 0.8349, 0.5022, 0.0136], ["C", 0.9997, 0.8369, 0.013], ["C", 0.9972, 0.3332, 0.0157], ["Si", 0.1661, 0.6664, 0.0556], ["Si", 0.3336, 0.0006, 0.0555], ["Si", 0.1666, 0.1663, 0.0563], ["Si", 0.3339, 0.5006, 0.0563], ["Si", 0.5, 0.834, 0.0558], ["Si", 0.4999, 0.3342, 0.0558], ["Si", 0.6671, 0.6675, 0.0555], ["Si", 0.834, 0.9999, 0.056], ["Si", 0.6654, 0.1665, 0.0558], ["Si", 0.8339, 0.5006, 0.0556], ["Si", 0.9997, 0.834, 0.0553], ["Si", 0.9992, 0.3334, 0.0569], ["C", 0.1667, 0.5, 0.0697], ["C", 0.3333, 0.8333, 0.0697], ["C", 0.1667, 1.0, 0.0697], ["C", 0.3333, 0.3333, 0.0697], ["C", 0.5, 0.6667, 0.0697], ["C", 0.5, 0.1667, 0.0697], ["C", 0.6667, 0.5, 0.0697], ["C", 0.8333, 0.8333, 0.0697], ["C", 0.6667, 1.0, 0.0697], ["C", 0.8333, 0.3333, 0.0697], ["C", 0.0, 0.6667, 0.0697], ["C", 0.0, 0.1667, 0.0697], ["Si", 0.1667, 0.5, 0.1117], ["Si", 0.3333, 0.8333, 0.1117], ["Si", 0.1667, 1.0, 0.1117], ["Si", 0.3333, 0.3333, 0.1117], ["Si", 0.5, 0.6667, 0.1117], ["Si", 0.5, 0.1667, 0.1117], ["Si", 0.6667, 0.5, 0.1117], ["Si", 0.8333, 0.8333, 0.1117], ["Si", 0.6667, 1.0, 0.1117], ["Si", 0.8333, 0.3333, 0.1117], ["Si", 0.0, 0.6667, 0.1117], ["Si", 0.0, 0.1667, 0.1117], ["C", 0.1667, 0.6667, 0.1257], ["C", 0.3333, 0.0, 0.1257], ["C", 0.1667, 0.1667, 0.1257], ["C", 0.3333, 0.5, 0.1257], ["C", 0.5, 0.8333, 0.1257], ["C", 0.5, 0.3333, 0.1257], ["C", 0.6667, 0.6667, 0.1257], ["C", 0.8333, 0.0, 0.1257], ["C", 0.6667, 0.1667, 0.1257], ["C", 0.8333, 0.5, 0.1257], ["C", 0.0, 0.8333, 0.1257], ["C", 0.0, 0.3333, 0.1257], ["Si", 0.1667, 0.6667, 0.1675], ["Si", 0.3333, 0.0, 0.1675], ["Si", 0.1667, 0.1667, 0.1675], ["Si", 0.3333, 0.5, 0.1675], ["Si", 0.5, 0.8333, 0.1675], ["Si", 0.5, 0.3333, 0.1675], ["Si", 0.6667, 0.6667, 0.1675], ["Si", 0.8333, 0.0, 0.1675], ["Si", 0.6667, 0.1667, 0.1675], ["Si", 0.8333, 0.5, 0.1675], ["Si", 0.0, 0.8333, 0.1675], ["Si", 0.0, 0.3333, 0.1675], ["C", 1.0, 0.5, 0.1814], ["C", 0.1667, 0.8333, 0.1814], ["C", 0.0, 0.0, 0.1814], ["C", 0.1667, 0.3333, 0.1814], ["C", 0.3333, 0.6667, 0.1814], ["C", 0.3333, 0.1667, 0.1814], ["C", 0.5, 0.5, 0.1814], ["C", 0.6667, 0.8333, 0.1814], ["C", 0.5, 1.0, 0.1814], ["C", 0.6667, 0.3333, 0.1814], ["C", 0.8333, 0.6667, 0.1814], ["C", 0.8333, 0.1667, 0.1814], ["Si", 1.0, 0.5, 0.2234], ["Si", 0.1667, 0.8333, 0.2234], ["Si", 0.0, 0.0, 0.2234], ["Si", 0.1667, 0.3333, 0.2234], ["Si", 0.3333, 0.6667, 0.2234], ["Si", 0.3333, 0.1667, 0.2234], ["Si", 0.5, 0.5, 0.2234], ["Si", 0.6667, 0.8333, 0.2234], ["Si", 0.5, 1.0, 0.2234], ["Si", 0.6667, 0.3333, 0.2234], ["Si", 0.8333, 0.6667, 0.2234], ["Si", 0.8333, 0.1667, 0.2234], ["C", 0.1667, 0.6667, 0.2373], ["C", 0.3333, 0.0, 0.2373], ["C", 0.1667, 0.1667, 0.2373], ["C", 0.3333, 0.5, 0.2373], ["C", 0.5, 0.8333, 0.2373], ["C", 0.5, 0.3333, 0.2373], ["C", 0.6667, 0.6667, 0.2373], ["C", 0.8333, 0.0, 0.2373], ["C", 0.6667, 0.1667, 0.2373], ["C", 0.8333, 0.5, 0.2373], ["C", 0.0, 0.8333, 0.2373], ["C", 0.0, 0.3333, 0.2373], ["H", 0.1667, 0.6667, 0.2611], ["H", 0.3333, 0.0, 0.2611], ["H", 0.1667, 0.1667, 0.2611], ["H", 0.3333, 0.5, 0.2611], ["H", 0.5, 0.8333, 0.2611], ["H", 0.5, 0.3333, 0.2611], ["H", 0.6667, 0.6667, 0.2611], ["H", 0.8333, 0.0, 0.2611], ["H", 0.6667, 0.1667, 0.2611], ["H", 0.8333, 0.5, 0.2611], ["H", 0.0, 0.8333, 0.2611], ["H", 0.0, 0.3333, 0.2611], ["Hf", 0.6631, 0.6892, 0.7048], ["O", 0.1578, 0.2779, 0.7928], ["O", 0.6683, 0.3509, 0.6455], ["O", 0.1738, 0.8563, 0.6443], ["O", 0.6757, 0.8636, 0.9641], ["O", 0.3802, 0.2529, 0.7549], ["O", 0.6907, 0.8686, 0.6459], ["Si", 0.3382, 0.6688, 0.6807], ["O", 0.6327, 0.6679, 0.9132], ["O", 0.9923, 0.5022, 0.6442], ["O", 0.5042, 0.1531, 0.8578], ["O", 0.7006, 0.4654, 0.8446], ["Si", 0.7281, 0.7881, 0.8867], ["O", 0.5638, 0.4415, 0.7875], ["Hf", 0.9565, 0.9092, 0.8355], ["O", 0.9189, 0.0163, 0.795], ["Hf", 0.7077, 0.8603, 0.7813], ["O", 0.4352, 0.1686, 0.6993], ["O", 0.7711, 0.9499, 0.9], ["O", 0.1688, 0.9766, 0.6964], ["Hf", 0.2925, 0.0379, 0.8668], ["O", 0.8292, 0.6577, 0.963], ["O", 0.4728, 0.9033, 0.8383], ["Hf", 0.6607, 0.5088, 0.9398], ["O", 0.8386, 0.1753, 0.9653], ["O", 0.3187, 0.3927, 0.9187], ["Hf", 0.303, 0.8265, 0.9345], ["O", 0.2235, 0.1465, 0.8954], ["O", 0.8432, 0.1773, 0.6437], ["Hf", 0.8886, 0.1811, 0.8775], ["O", 0.4944, 0.9902, 0.9619], ["Hf", 0.5875, 0.0867, 0.8186], ["O", 0.3259, 0.8054, 0.6926], ["Si", 0.179, 0.3518, 0.6792], ["O", 0.35, 0.1656, 0.6442], ["O", 0.9628, 0.6697, 0.6966], ["Hf", 0.3508, 0.9837, 0.6736], ["O", 0.0891, 0.092, 0.7495], ["Hf", 0.4234, 0.7017, 0.8395], ["O", 0.2085, 0.6231, 0.9171], ["Si", 0.5375, 0.2921, 0.7692], ["O", 0.8047, 0.7567, 0.8075], ["O", 0.9341, 0.2243, 0.759], ["O", 0.715, 0.1632, 0.9047], ["Hf", 0.3412, 0.2983, 0.8036], ["O", 0.848, 0.8622, 0.6931], ["O", 0.1119, 0.34, 0.8671], ["O", 0.3256, 0.184, 0.9638], ["O", 0.4871, 0.8297, 0.9162], ["O", 0.4834, 0.679, 0.6946], ["Hf", 0.2989, 0.3538, 0.8731], ["O", 0.9913, 0.4591, 0.9632], ["O", 0.2833, 0.2032, 0.8421], ["Hf", 0.8395, 0.0357, 0.6722], ["O", 0.7277, 0.0421, 0.7071], ["O", 0.949, 0.0662, 0.8546], ["O", 0.3605, 0.5766, 0.8799], ["O", 0.6591, 0.3521, 0.9644], ["Hf", 0.6638, 0.9972, 0.9328], ["Hf", 0.4976, 0.3449, 0.6701], ["Hf", 0.695, 0.3212, 0.874], ["O", 0.3462, 0.6701, 0.9643], ["O", 0.478, 0.1814, 0.7982], ["O", 0.1717, 0.8327, 0.9644], ["O", 0.497, 0.0071, 0.6441], ["O", 0.0073, 0.252, 0.9201], ["O", 0.1406, 0.3265, 0.9668], ["Hf", 0.638, 0.5808, 0.8238], ["O", 0.1406, 0.9145, 0.8385], ["Hf", 0.8534, 0.4896, 0.6748], ["Hf", 0.1299, 0.5344, 0.8773], ["O", 0.8695, 0.7897, 0.8733], ["O", 0.172, 0.34, 0.6438], ["Hf", 0.781, 0.2083, 0.7328], ["O", 0.8471, 0.6665, 0.6443], ["O", 0.213, 0.6397, 0.8413], ["O", 0.6494, 0.0133, 0.7835], ["O", 0.6584, 0.4996, 0.6957], ["Hf", 0.2358, 0.1594, 0.7181], ["Hf", 0.999, 0.8326, 0.6715], ["O", 0.5342, 0.7083, 0.8025], ["O", 0.0226, 0.0308, 0.9627], ["Hf", 0.182, 0.1843, 0.9368], ["O", 0.4952, 0.4929, 0.6437], ["O", 0.2034, 0.507, 0.6904], ["O", 0.4115, 0.4692, 0.8331], ["O", 0.5014, 0.5193, 0.9633], ["O", 0.6832, 0.7495, 0.7458], ["O", 0.3403, 0.671, 0.6447], ["O", 0.8585, 0.3547, 0.7031], ["O", 0.6637, 0.2861, 0.753], ["Si", 0.023, 0.1549, 0.7735], ["Si", 0.99, 0.3134, 0.9515], ["O", 0.7629, 0.193, 0.844], ["O", 0.3232, 0.3451, 0.6927], ["O", 0.9159, 0.4117, 0.8809], ["O", 0.6224, 0.7322, 0.8572], ["O", 0.6146, 0.3929, 0.904], ["Hf", 0.4159, 0.6119, 0.9262], ["O", 0.2715, 0.9171, 0.9011], ["O", 0.057, 0.1987, 0.694], ["O", 0.9925, 0.9979, 0.6445]]}, "structure_after_r2scan": {"lattice_angstrom": [[9.228, 5.328, 0.0], [-9.228, 5.328, 0.0], [0.0, 0.0, 45.091]], "sites_fractional": [["Si", 0.9985, 0.5021, 0.6087], ["Si", 0.1676, 0.836, 0.6073], ["Si", 0.9981, 0.0036, 0.6073], ["Si", 0.166, 0.3349, 0.6081], ["Si", 0.3366, 0.6681, 0.6084], ["Si", 0.3334, 0.1641, 0.6068], ["Si", 0.4971, 0.4999, 0.6072], ["Si", 0.6688, 0.8404, 0.6087], ["Si", 0.501, 0.0011, 0.6068], ["Si", 0.6657, 0.3357, 0.6074], ["Si", 0.8333, 0.6683, 0.6072], ["Si", 0.8338, 0.1716, 0.6065], ["C", 0.1678, 0.6683, 0.5951], ["C", 0.3332, 0.9993, 0.5929], ["C", 0.1673, 0.1683, 0.5944], ["C", 0.3318, 0.5007, 0.5938], ["C", 0.5007, 0.8344, 0.5938], ["C", 0.4991, 0.3336, 0.5934], ["C", 0.666, 0.6693, 0.5949], ["C", 0.8341, 0.0039, 0.593], ["C", 0.6659, 0.1698, 0.5936], ["C", 0.8325, 0.5013, 0.5937], ["C", 0.0003, 0.836, 0.594], ["C", 0.0019, 0.3377, 0.5939], ["Si", 0.167, 0.6668, 0.5525], ["Si", 0.3331, 0.9995, 0.5516], ["Si", 0.1666, 0.167, 0.5522], ["Si", 0.3328, 0.5, 0.5521], ["Si", 0.5001, 0.8332, 0.5521], ["Si", 0.4999, 0.3332, 0.5518], ["Si", 0.6664, 0.6673, 0.5525], ["Si", 0.8334, 0.0004, 0.5518], ["Si", 0.6663, 0.1673, 0.5519], ["Si", 0.833, 0.4998, 0.552], ["Si", 0.0001, 0.8339, 0.552], ["Si", 0.0007, 0.3344, 0.5521], ["C", 0.1667, 0.5, 0.5381], ["C", 0.3333, 0.8333, 0.5381], ["C", 0.1667, 1.0, 0.5381], ["C", 0.3333, 0.3333, 0.5381], ["C", 0.5, 0.6667, 0.5381], ["C", 0.5, 0.1667, 0.5381], ["C", 0.6667, 0.5, 0.5381], ["C", 0.8333, 0.8333, 0.5381], ["C", 0.6667, 1.0, 0.5381], ["C", 0.8333, 0.3333, 0.5381], ["C", 0.0, 0.6667, 0.5381], ["C", 0.0, 0.1667, 0.5381], ["Si", 0.1667, 0.5, 0.4961], ["Si", 0.3333, 0.8333, 0.4961], ["Si", 0.1667, 1.0, 0.4961], ["Si", 0.3333, 0.3333, 0.4961], ["Si", 0.5, 0.6667, 0.4961], ["Si", 0.5, 0.1667, 0.4961], ["Si", 0.6667, 0.5, 0.4961], ["Si", 0.8333, 0.8333, 0.4961], ["Si", 0.6667, 1.0, 0.4961], ["Si", 0.8333, 0.3333, 0.4961], ["Si", 0.0, 0.6667, 0.4961], ["Si", 0.0, 0.1667, 0.4961], ["C", 0.1667, 0.6667, 0.4821], ["C", 0.3333, 0.0, 0.4821], ["C", 0.1667, 0.1667, 0.4821], ["C", 0.3333, 0.5, 0.4821], ["C", 0.5, 0.8333, 0.4821], ["C", 0.5, 0.3333, 0.4821], ["C", 0.6667, 0.6667, 0.4821], ["C", 0.8333, 0.0, 0.4821], ["C", 0.6667, 0.1667, 0.4821], ["C", 0.8333, 0.5, 0.4821], ["C", 0.0, 0.8333, 0.4821], ["C", 0.0, 0.3333, 0.4821], ["Si", 0.1667, 0.6667, 0.4402], ["Si", 0.3333, 0.0, 0.4402], ["Si", 0.1667, 0.1667, 0.4402], ["Si", 0.3333, 0.5, 0.4402], ["Si", 0.5, 0.8333, 0.4402], ["Si", 0.5, 0.3333, 0.4402], ["Si", 0.6667, 0.6667, 0.4402], ["Si", 0.8333, 0.0, 0.4402], ["Si", 0.6667, 0.1667, 0.4402], ["Si", 0.8333, 0.5, 0.4402], ["Si", 0.0, 0.8333, 0.4402], ["Si", 0.0, 0.3333, 0.4402], ["C", 1.0, 0.5, 0.4264], ["C", 0.1667, 0.8333, 0.4264], ["C", 0.0, 0.0, 0.4264], ["C", 0.1667, 0.3333, 0.4264], ["C", 0.3333, 0.6667, 0.4264], ["C", 0.3333, 0.1667, 0.4264], ["C", 0.5, 0.5, 0.4264], ["C", 0.6667, 0.8333, 0.4264], ["C", 0.5, 1.0, 0.4264], ["C", 0.6667, 0.3333, 0.4264], ["C", 0.8333, 0.6667, 0.4264], ["C", 0.8333, 0.1667, 0.4264], ["Si", 1.0, 0.5, 0.3844], ["Si", 0.1667, 0.8333, 0.3844], ["Si", 0.0, 0.0, 0.3844], ["Si", 0.1667, 0.3333, 0.3844], ["Si", 0.3333, 0.6667, 0.3844], ["Si", 0.3333, 0.1667, 0.3844], ["Si", 0.5, 0.5, 0.3844], ["Si", 0.6667, 0.8333, 0.3844], ["Si", 0.5, 1.0, 0.3844], ["Si", 0.6667, 0.3333, 0.3844], ["Si", 0.8333, 0.6667, 0.3844], ["Si", 0.8333, 0.1667, 0.3844], ["C", 0.1667, 0.6667, 0.3704], ["C", 0.3333, 0.0, 0.3704], ["C", 0.1667, 0.1667, 0.3704], ["C", 0.3333, 0.5, 0.3704], ["C", 0.5, 0.8333, 0.3704], ["C", 0.5, 0.3333, 0.3704], ["C", 0.6667, 0.6667, 0.3704], ["C", 0.8333, 0.0, 0.3704], ["C", 0.6667, 0.1667, 0.3704], ["C", 0.8333, 0.5, 0.3704], ["C", 0.0, 0.8333, 0.3704], ["C", 0.0, 0.3333, 0.3704], ["H", 0.1667, 0.6667, 0.3467], ["H", 0.3333, 0.0, 0.3467], ["H", 0.1667, 0.1667, 0.3467], ["H", 0.3333, 0.5, 0.3467], ["H", 0.5, 0.8333, 0.3467], ["H", 0.5, 0.3333, 0.3467], ["H", 0.6667, 0.6667, 0.3467], ["H", 0.8333, 0.0, 0.3467], ["H", 0.6667, 0.1667, 0.3467], ["H", 0.8333, 0.5, 0.3467], ["H", 0.0, 0.8333, 0.3467], ["H", 0.0, 0.3333, 0.3467], ["Si", 0.9977, 0.4919, 0.9997], ["Si", 0.165, 0.83, 0.9997], ["Si", 0.002, 0.0005, 0.9989], ["Si", 0.1645, 0.3293, 0.0037], ["Si", 0.335, 0.6637, 0.0007], ["Si", 0.3333, 0.1668, 0.0002], ["Si", 0.4995, 0.5003, 0.0005], ["Si", 0.6685, 0.8339, 0.9999], ["Si", 0.4965, 0.9944, 0.9986], ["Si", 0.665, 0.3325, 0.0001], ["Si", 0.8347, 0.6644, 0.9989], ["Si", 0.8302, 0.1616, 0.0026], ["C", 0.165, 0.6616, 0.0131], ["C", 0.333, 0.9986, 0.013], ["C", 0.1669, 0.1644, 0.0149], ["C", 0.3326, 0.4973, 0.0144], ["C", 0.4999, 0.8316, 0.014], ["C", 0.4993, 0.3333, 0.0141], ["C", 0.6677, 0.6661, 0.0134], ["C", 0.8349, 0.9982, 0.0143], ["C", 0.6629, 0.163, 0.0131], ["C", 0.8348, 0.4978, 0.0135], ["C", 0.9994, 0.8322, 0.0129], ["C", 0.9973, 0.3292, 0.0156], ["Si", 0.1659, 0.6655, 0.0555], ["Si", 0.3335, 0.9998, 0.0554], ["Si", 0.1665, 0.1657, 0.0563], ["Si", 0.3338, 0.4998, 0.0563], ["Si", 0.5, 0.8333, 0.0557], ["Si", 0.4998, 0.3335, 0.0558], ["Si", 0.6671, 0.6667, 0.0555], ["Si", 0.8339, 0.9993, 0.056], ["Si", 0.6652, 0.1655, 0.0556], ["Si", 0.834, 0.4999, 0.0555], ["Si", 0.9996, 0.8332, 0.0552], ["Si", 0.9992, 0.3327, 0.0568], ["C", 0.1667, 0.5, 0.0697], ["C", 0.3333, 0.8333, 0.0697], ["C", 0.1667, 1.0, 0.0697], ["C", 0.3333, 0.3333, 0.0697], ["C", 0.5, 0.6667, 0.0697], ["C", 0.5, 0.1667, 0.0697], ["C", 0.6667, 0.5, 0.0697], ["C", 0.8333, 0.8333, 0.0697], ["C", 0.6667, 1.0, 0.0697], ["C", 0.8333, 0.3333, 0.0697], ["C", 0.0, 0.6667, 0.0697], ["C", 0.0, 0.1667, 0.0697], ["Si", 0.1667, 0.5, 0.1117], ["Si", 0.3333, 0.8333, 0.1117], ["Si", 0.1667, 1.0, 0.1117], ["Si", 0.3333, 0.3333, 0.1117], ["Si", 0.5, 0.6667, 0.1117], ["Si", 0.5, 0.1667, 0.1117], ["Si", 0.6667, 0.5, 0.1117], ["Si", 0.8333, 0.8333, 0.1117], ["Si", 0.6667, 1.0, 0.1117], ["Si", 0.8333, 0.3333, 0.1117], ["Si", 0.0, 0.6667, 0.1117], ["Si", 0.0, 0.1667, 0.1117], ["C", 0.1667, 0.6667, 0.1257], ["C", 0.3333, 0.0, 0.1257], ["C", 0.1667, 0.1667, 0.1257], ["C", 0.3333, 0.5, 0.1257], ["C", 0.5, 0.8333, 0.1257], ["C", 0.5, 0.3333, 0.1257], ["C", 0.6667, 0.6667, 0.1257], ["C", 0.8333, 0.0, 0.1257], ["C", 0.6667, 0.1667, 0.1257], ["C", 0.8333, 0.5, 0.1257], ["C", 0.0, 0.8333, 0.1257], ["C", 0.0, 0.3333, 0.1257], ["Si", 0.1667, 0.6667, 0.1675], ["Si", 0.3333, 0.0, 0.1675], ["Si", 0.1667, 0.1667, 0.1675], ["Si", 0.3333, 0.5, 0.1675], ["Si", 0.5, 0.8333, 0.1675], ["Si", 0.5, 0.3333, 0.1675], ["Si", 0.6667, 0.6667, 0.1675], ["Si", 0.8333, 0.0, 0.1675], ["Si", 0.6667, 0.1667, 0.1675], ["Si", 0.8333, 0.5, 0.1675], ["Si", 0.0, 0.8333, 0.1675], ["Si", 0.0, 0.3333, 0.1675], ["C", 1.0, 0.5, 0.1814], ["C", 0.1667, 0.8333, 0.1814], ["C", 0.0, 0.0, 0.1814], ["C", 0.1667, 0.3333, 0.1814], ["C", 0.3333, 0.6667, 0.1814], ["C", 0.3333, 0.1667, 0.1814], ["C", 0.5, 0.5, 0.1814], ["C", 0.6667, 0.8333, 0.1814], ["C", 0.5, 1.0, 0.1814], ["C", 0.6667, 0.3333, 0.1814], ["C", 0.8333, 0.6667, 0.1814], ["C", 0.8333, 0.1667, 0.1814], ["Si", 1.0, 0.5, 0.2234], ["Si", 0.1667, 0.8333, 0.2234], ["Si", 0.0, 0.0, 0.2234], ["Si", 0.1667, 0.3333, 0.2234], ["Si", 0.3333, 0.6667, 0.2234], ["Si", 0.3333, 0.1667, 0.2234], ["Si", 0.5, 0.5, 0.2234], ["Si", 0.6667, 0.8333, 0.2234], ["Si", 0.5, 1.0, 0.2234], ["Si", 0.6667, 0.3333, 0.2234], ["Si", 0.8333, 0.6667, 0.2234], ["Si", 0.8333, 0.1667, 0.2234], ["C", 0.1667, 0.6667, 0.2373], ["C", 0.3333, 0.0, 0.2373], ["C", 0.1667, 0.1667, 0.2373], ["C", 0.3333, 0.5, 0.2373], ["C", 0.5, 0.8333, 0.2373], ["C", 0.5, 0.3333, 0.2373], ["C", 0.6667, 0.6667, 0.2373], ["C", 0.8333, 0.0, 0.2373], ["C", 0.6667, 0.1667, 0.2373], ["C", 0.8333, 0.5, 0.2373], ["C", 0.0, 0.8333, 0.2373], ["C", 0.0, 0.3333, 0.2373], ["H", 0.1667, 0.6667, 0.2611], ["H", 0.3333, 0.0, 0.2611], ["H", 0.1667, 0.1667, 0.2611], ["H", 0.3333, 0.5, 0.2611], ["H", 0.5, 0.8333, 0.2611], ["H", 0.5, 0.3333, 0.2611], ["H", 0.6667, 0.6667, 0.2611], ["H", 0.8333, 0.0, 0.2611], ["H", 0.6667, 0.1667, 0.2611], ["H", 0.8333, 0.5, 0.2611], ["H", 0.0, 0.8333, 0.2611], ["H", 0.0, 0.3333, 0.2611], ["Hf", 0.6915, 0.6818, 0.7052], ["O", 0.1749, 0.2529, 0.7915], ["O", 0.6609, 0.3476, 0.6448], ["O", 0.1693, 0.85, 0.6444], ["O", 0.6769, 0.8525, 0.9642], ["O", 0.3997, 0.2248, 0.7568], ["O", 0.682, 0.8652, 0.6442], ["Si", 0.3609, 0.6611, 0.6803], ["O", 0.6315, 0.654, 0.9133], ["O", 0.9842, 0.505, 0.6446], ["O", 0.5065, 0.1306, 0.8608], ["O", 0.7092, 0.44, 0.8449], ["Si", 0.7306, 0.7718, 0.8869], ["O", 0.5796, 0.4181, 0.7887], ["Hf", 0.9639, 0.8884, 0.8361], ["O", 0.9365, 0.9914, 0.7939], ["Hf", 0.7175, 0.8346, 0.783], ["O", 0.4414, 0.1544, 0.6975], ["O", 0.7712, 0.9337, 0.8999], ["O", 0.1714, 0.9564, 0.6973], ["Hf", 0.2941, 0.014, 0.8683], ["O", 0.8289, 0.6506, 0.9628], ["O", 0.4658, 0.8726, 0.8412], ["Hf", 0.6619, 0.4993, 0.9403], ["O", 0.8397, 0.1686, 0.9651], ["O", 0.3208, 0.3754, 0.919], ["Hf", 0.2979, 0.8033, 0.9352], ["O", 0.2278, 0.1257, 0.8967], ["O", 0.8327, 0.1775, 0.6421], ["Hf", 0.8926, 0.159, 0.8781], ["O", 0.4929, 0.9789, 0.9615], ["Hf", 0.5893, 0.0557, 0.8217], ["O", 0.3455, 0.7969, 0.6923], ["Si", 0.1576, 0.3378, 0.6801], ["O", 0.344, 0.1545, 0.6432], ["O", 0.9023, 0.6741, 0.6979], ["Hf", 0.352, 0.9657, 0.673], ["O", 0.0953, 0.0823, 0.746], ["Hf", 0.4266, 0.6745, 0.8387], ["O", 0.2111, 0.5999, 0.9168], ["Si", 0.5595, 0.2696, 0.7712], ["O", 0.8124, 0.7335, 0.8089], ["O", 0.9389, 0.2024, 0.7606], ["O", 0.72, 0.149, 0.9057], ["Hf", 0.3546, 0.2727, 0.8047], ["O", 0.8476, 0.8795, 0.6925], ["O", 0.1165, 0.315, 0.8674], ["O", 0.3258, 0.176, 0.964], ["O", 0.4851, 0.8133, 0.9164], ["O", 0.5081, 0.6693, 0.6927], ["Hf", 0.3041, 0.3315, 0.8737], ["O", 0.9919, 0.4519, 0.9628], ["O", 0.285, 0.1771, 0.8427], ["Hf", 0.8157, 0.0332, 0.6711], ["O", 0.7091, 0.0567, 0.7047], ["O", 0.9491, 0.0435, 0.8541], ["O", 0.3637, 0.5548, 0.8796], ["O", 0.6581, 0.3429, 0.9645], ["Hf", 0.6606, 0.9805, 0.9333], ["Hf", 0.481, 0.3318, 0.6686], ["Hf", 0.6991, 0.3, 0.8759], ["O", 0.3437, 0.6593, 0.9645], ["O", 0.4933, 0.1585, 0.8001], ["O", 0.1705, 0.8232, 0.964], ["O", 0.4955, 0.0006, 0.6428], ["O", 0.0097, 0.2411, 0.9204], ["O", 0.1417, 0.3195, 0.9667], ["Hf", 0.6466, 0.5571, 0.8251], ["O", 0.1469, 0.8921, 0.8392], ["Hf", 0.8372, 0.4916, 0.6739], ["Hf", 0.1343, 0.5109, 0.8763], ["O", 0.8723, 0.771, 0.8743], ["O", 0.1639, 0.3301, 0.6444], ["Hf", 0.8223, 0.2255, 0.7288], ["O", 0.8463, 0.672, 0.6438], ["O", 0.2138, 0.6017, 0.8389], ["O", 0.6531, 0.9776, 0.7895], ["O", 0.6383, 0.4722, 0.6954], ["Hf", 0.2631, 0.1383, 0.7206], ["Hf", 0.996, 0.8449, 0.6709], ["O", 0.5392, 0.6754, 0.8025], ["O", 0.0196, 0.0215, 0.9629], ["Hf", 0.1804, 0.1706, 0.9372], ["O", 0.485, 0.4824, 0.6431], ["O", 0.223, 0.5041, 0.6908], ["O", 0.421, 0.4425, 0.8342], ["O", 0.5008, 0.5097, 0.9633], ["O", 0.6965, 0.7365, 0.7461], ["O", 0.3482, 0.666, 0.6443], ["O", 0.8775, 0.3927, 0.7047], ["O", 0.6838, 0.263, 0.7542], ["Si", 0.0326, 0.1347, 0.773], ["Si", 0.9911, 0.3058, 0.9514], ["O", 0.765, 0.1682, 0.8459], ["O", 0.2825, 0.2941, 0.6927], ["O", 0.9214, 0.3909, 0.8801], ["O", 0.6274, 0.7145, 0.8572], ["O", 0.6252, 0.3864, 0.9041], ["Hf", 0.4136, 0.5948, 0.9265], ["O", 0.2575, 0.8791, 0.9005], ["O", 0.0027, 0.2175, 0.6936], ["O", 0.9887, 0.0009, 0.6441]]}, "definitions": "The barrier for holes is the channel's valence edge less the insulator's, and that for electrons is the insulator's conduction edge less the channel's. By our own rule, the glass's valence edge passes over one filled level for every 20 anions, which in oxides usually puts it 0.2 to 0.7 eV under the highest, and with nitrogen can put it further. Its conduction edge passes over up to as many empty levels that are spread over fewer than ten atoms.", "run_times": ["r²SCAN and HSE06 on the channel's crystal (8 atoms): 8 s on 16 vCPUs (Intel Xeon).", "melt, quench and vibrations of the glass with PET-MAD, 6 runs (105 atoms): 2,193 to 2,435 s each on 4 vCPUs (AMD EPYC).", "r²SCAN relaxation of the glass in the DFT code, 6 runs (105 atoms): 224 to 977 s each on 16 vCPUs (AMD EPYC, Intel Xeon).", "levels of the glass in the DFT code, once with HSE06 and twice with dielectric-dependent PBE0, 6 runs (105 atoms): 405 to 776 s each on 16 vCPUs (AMD EPYC, Intel Xeon).", "melt and quench of the insulator on the channel with PET-MAD, 10 runs (270 atoms): 1,029 to 2,276 s each on 16 vCPUs (AMD EPYC).", "r²SCAN relaxation of the stack in the DFT code, 10 runs (366 atoms): 193 to 1,001 s each on 16 vCPUs (AMD EPYC, Intel Xeon)."]}